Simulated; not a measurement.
{"series": "on bare MgO(100): HY dissociates at a bond to H", "what_changes": "the molecule HY", "about": "These values are gathered from the members' own records, and the series may have further members that aren't given here. A pair of members is compared in the methods that have both. The methods disagree on it if two put it in opposite orders, each by more than any stated margin, and it's otherwise too close to tell if one is within that margin. Signs are counted likewise. A percentage is null where the mean size is within the margin. Agreement between methods doesn't show that they're right.", "quantities": [{"quantity": "the adsorption energy, in eV", "methods_and_checks": ["Plane-wave PAW DFT on slabs in the DFT code, with no zero-point terms. A learned potential proposed the structures, r²SCAN+rVV10 converged them, and any other method is a single point on those. This sort of step missed our check against measurements. Against 2 measured activation energies of water's and methanol's sticking on Si(001), with zero-point terms added, r²SCAN+rVV10 was off by 0.45 eV on average (123% of their mean size), and too low in each. On the same structures the error was 0.27 eV (74%) in HSE06-D3(BJ), 0.33 eV (92%) in rev-vdW-DF2, 0.15 eV (40%) in RPBE. An apparent activation energy of sticking is only a rough measure of the saddle's energy from the gas. No precursor was checked. RPBE has no dispersion term, so can put a state that dispersion binds, as it does a large adsorbed molecule, far too high. The methods' agreement is therefore also counted without it."], "members": [{"member": "H₂", "r²SCAN+rVV10": -0.08, "HSE06-D3(BJ)": -0.11, "rev-vdW-DF2": -0.05, "RPBE": 0.05, "ωB97M-V": -0.09}, {"member": "H₂O", "r²SCAN+rVV10": -0.65, "HSE06-D3(BJ)": -0.63, "rev-vdW-DF2": -0.54, "RPBE": -0.2, "ωB97M-V": -0.58}, {"member": "H₂S", "r²SCAN+rVV10": -0.39, "HSE06-D3(BJ)": -0.49, "rev-vdW-DF2": -0.31, "RPBE": 0.04, "ωB97M-V": -0.28}, {"member": "NH₃", "note": "Its own record lists a doubt.", "r²SCAN+rVV10": -0.66, "HSE06-D3(BJ)": -0.67, "rev-vdW-DF2": -0.57, "RPBE": -0.24, "ωB97M-V": -0.64}], "agreement": {"margin": 0.03, "all methods but RPBE": {"on_each_member's_sign": {"agree": 4, "disagree": 0}, "on_each_pair's_order": {"agree": 5, "disagree": 0, "too_close_to_tell": 1}}, "all methods": {"on_each_member's_sign": {"agree": 2, "disagree": 2}, "on_each_pair's_order": {"agree": 4, "disagree": 0, "too_close_to_tell": 2}}, "HSE06-D3(BJ) against r²SCAN+rVV10": {"on_each_member's_sign": {"agree": 4, "disagree": 0}, "on_each_pair's_order": {"agree": 5, "disagree": 0, "too_close_to_tell": 1}, "mean_difference": -0.03, "mean_absolute_difference_as_percent_of_the_mean_size": 9.0, "mean_absolute_difference_in_changes_between_members_as_percent_of_their_mean_size": 19.0}, "rev-vdW-DF2 against r²SCAN+rVV10": {"on_each_member's_sign": {"agree": 4, "disagree": 0}, "on_each_pair's_order": {"agree": 5, "disagree": 0, "too_close_to_tell": 1}, "mean_difference": 0.0775, "mean_absolute_difference_as_percent_of_the_mean_size": 17.4, "mean_absolute_difference_in_changes_between_members_as_percent_of_their_mean_size": 12.5}, "ωB97M-V against r²SCAN+rVV10": {"on_each_member's_sign": {"agree": 4, "disagree": 0}, "on_each_pair's_order": {"agree": 5, "disagree": 0, "too_close_to_tell": 1}, "mean_difference": 0.0475, "mean_absolute_difference_as_percent_of_the_mean_size": 11.8, "mean_absolute_difference_in_changes_between_members_as_percent_of_their_mean_size": 20.5}, "RPBE against r²SCAN+rVV10": {"on_each_member's_sign": {"agree": 2, "disagree": 2}, "on_each_pair's_order": {"agree": 4, "disagree": 0, "too_close_to_tell": 2}, "mean_difference": 0.358, "mean_absolute_difference_as_percent_of_the_mean_size": 80.3, "mean_absolute_difference_in_changes_between_members_as_percent_of_their_mean_size": 48.5}}}]}